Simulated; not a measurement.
{"formula": "Ti2FeIr9", "space_group": "P4/mmm", "property": "orbital make-up of the electronic states", "method": {"name": "r²SCAN, with Löwdin's projections of the states", "program": "our DFT code", "known_error": "In our tests on 61 crystals, our DFT code and VASP agreed within 0.05 eV on a centre and 1 point on a share nine times in ten, but another choice of orbitals often changes a share by 10 to 60% of itself, and typically moves a centre by 0.1 eV, or by 0.3 for an early metal's d and 0.7 for a metal's p."}, "notes": ["Our DFT code projects the states on free atoms' orbitals, made orthogonal by Löwdin's method, and our own script averages over energy, so counts and shares are approximate.", "A shell's centre is the mean energy of the middle 80% of its filled states, over all its element's atoms, and its marks are the means around their 10% and 90% points. Its count includes its share of the bonds, so a formally empty shell has one too.", "Energies are from the Fermi level, and states are counted down to −12 eV, or −17 for Ti 3d. A shell may have gaps between its marks, so its centre is a mean and needn't be a level. Weight in a distant band can pull a mark far out, and the centre too.", "Densities of states are of both spins, and are converged to about 5%, except beside narrow peaks and in dips. Those at the Fermi level are averaged over about 0.1 eV, so beside a steep edge they take in its tail.", "The rest of the states lies in shells that aren't named, such as most elements' outer s, or in no orbital, as between the atoms. Most metals' empty p shells aren't projected on, so their neighbours' counts and shares take in part of that weight.", "These states are calculated without spin–orbit coupling, which would split Ir 5d.", "The remaining notes are on the crystal's structure and ground state.", "r²SCAN puts the magnetic metals Cr, Fe and Co too low in energy beside many of their compounds, so one that has been made can seem unstable, most of all where that element is among its competing phases.", "r²SCAN can give a metal moments that are too large, or that the real one lacks, and can choose the wrong order."], "values": {"filled_shells": {"Ti 3d": {"electrons_per_atom": 2.8, "centre_eV": -2.71, "lower_mark_eV": -5.9, "upper_mark_eV": -0.6}, "Fe 3d": {"electrons_per_atom": 6.5, "centre_eV": -3.61, "lower_mark_eV": -5.9, "upper_mark_eV": -1.0}, "Ir 5d": {"electrons_per_atom": 7.9, "centre_eV": -3.41, "lower_mark_eV": -6.0, "upper_mark_eV": -0.8}}, "states_at_the_fermi_level_per_eV_per_atom": 0.72, "mean_states_per_eV_per_atom_in_ranges_from_the_fermi_level": {"−1.5 to 0 eV": 1.07, "−0.3 to 0 eV": 0.75, "0 to 0.3 eV": 0.62, "0 to 1.5 eV": 0.65}, "shares_at_the_fermi_level_percent": {"Ir 5d": 75, "Ti 3d": 9, "Fe 3d": 4, "the rest": 12}, "states_at_the_fermi_level_per_eV_per_atom_of_its_element": {"Ti 3d": 0.38, "Fe 3d": 0.38, "Ir 5d": 0.72}}, "structure": {"cell": {"a": 3.837, "c": 11.509}, "sites": [["Ti", "2g", 0, 0, 0.3321], ["Fe", "1a", 0, 0, 0], ["Ir", "1c", 0.5, 0.5, 0], ["Ir", "2e", 0, 0.5, 0.5], ["Ir", "2h", 0.5, 0.5, 0.3327], ["Ir", "4i", 0, 0.5, 0.1645]], "relaxed_in": "r²SCAN", "starting_structure": "a calculated one from the Alexandria database"}, "ground_state": {"method": "r²SCAN", "program": "our DFT code", "energy_above_hull_meV_per_atom": 11, "magnetic_order": "ferromagnetic"}, "notes_on_the_results": {"notes": ["Within 1.5 eV of the Fermi level the density of states, per eV and atom and averaged over about 0.1 eV, is highest (1.39) at −1.15 eV. Within 1.5 eV of the Fermi level it is lowest (0.44) at +0.50 eV."]}, "run_times": {"this_property": ["Our DFT code, r²SCAN single point with density of states, 2 runs (12 atoms, 1,734-point k-mesh for the density of states, spin-polarised): 47 s (243 k-points) and 77 s (980 k-points) on 16 vCPUs (AMD EPYC)."]}}